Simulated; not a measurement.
{"formula": "C10H18N8O14U", "space_group": "P-1", "property": "Bader charges", "method": {"name": "r²SCAN+rVV10, with Bader's analysis of the density", "program": "our DFT code", "known_error": "In our tests on over 100 crystals, our DFT code's and VASP's mean charges of an element differed by 0.01 e in the median, and by about 0.3 e at most, in perchlorates, where our DFT code's match a calculation with all the electrons."}, "notes": ["Sites are numbered by element in the order of the structure's list, and are given only where an element's atoms differ by 0.05 e or more.", "A Bader charge is not an oxidation state: in a salt it's usually smaller, and in an alloy it also counts how the atoms share the space.", "Our own script averages the atoms' charges, and gives any maximum of the density on a bond between two like atoms of a non-metal or metalloid to those atoms.", "The values leave out spin–orbit coupling.", "The remaining notes are on the crystal's structure and ground state.", "In a crystal of molecules, the gap in r²SCAN+rVV10 was typically 35 to 45% narrower than by G₀W₀ in our tests.", "With spin–orbit coupling a gap in r²SCAN+rVV10 is usually too narrow, so it needn't be nearer the real one than the gap without."], "structure": {"cell": {"a": 7.981, "b": 8.262, "c": 8.458, "alpha": 91.32, "beta": 98.99, "gamma": 111.52}, "sites": [["U", "1a", 0, 0, 0], ["C", "2i", 0.027, 0.5907, 0.3], ["C", "2i", 0.0428, 0.2536, 0.5255], ["C", "2i", 0.2013, 0.3592, 0.6212], ["C", "2i", 0.2793, 0.5788, 0.8602], ["C", "2i", 0.2921, 0.812, 0.477], ["O", "2i", 0.0906, 0.8951, 0.1508], ["O", "2i", 0.1325, 0.2806, 0.1563], ["O", "2i", 0.2011, 0.9391, 0.826], ["O", "2i", 0.3203, 0.1855, 0.9679], ["O", "2i", 0.3497, 0.2445, 0.3265], ["O", "2i", 0.3693, 0.5041, 0.2663], ["O", "2i", 0.4913, 0.0956, 0.8396], ["N", "2i", 0.0972, 0.7116, 0.4243], ["N", "2i", 0.1538, 0.4551, 0.729], ["N", "2i", 0.2896, 0.3436, 0.2528], ["N", "2i", 0.3447, 0.075, 0.8762], ["H", "2i", 0.0174, 0.1597, 0.4255], ["H", "2i", 0.1051, 0.5416, 0.2327], ["H", "2i", 0.2031, 0.6382, 0.921], ["H", "2i", 0.3171, 0.8499, 0.605], ["H", "2i", 0.3425, 0.3783, 0.6215], ["H", "2i", 0.3407, 0.5097, 0.9441], ["H", "2i", 0.3311, 0.9274, 0.41], ["H", "2i", 0.3682, 0.7317, 0.4528], ["H", "2i", 0.3857, 0.6796, 0.8124]], "relaxed_in": "r²SCAN+rVV10", "starting_structure": "a measured one from the Crystallography Open Database"}, "values": {"mean_charges_e": {"U": 3.06, "C": 0.5, "O": -0.61, "N": -0.23, "H": 0.12}, "charges_of_unlike_sites_e": {"C1": 1.1, "C2": 0.4, "C3": 0.39, "C4": 0.32, "C5": 0.3, "O1": -0.91, "O2": -0.65, "O3": -0.6, "O4": -0.58, "O5": -0.51, "O6": -0.53, "O7": -0.46, "N1": -1.34, "N2": -1.34, "N3": 0.89, "N4": 0.89, "H1": 0.15, "H2": 0.22, "H3": 0.08, "H4": 0.09, "H5": 0.19, "H6": 0.09, "H7": 0.1, "H8": 0.1, "H9": 0.09}, "mean_basin_volumes_Å3": {"U": 14.6, "C": 9.9, "O": 15.7, "N": 8.3, "H": 5.8}}, "ground_state": {"method": "r²SCAN+rVV10", "program": "our DFT code", "energy_above_hull_meV_per_atom": 487, "magnetic_order": "none"}, "run_times": {"this_property": ["Our DFT code, r²SCAN+rVV10 single point with Bader charges (51 atoms, 96 k-points): 75 s on 16 vCPUs (AMD EPYC)."]}}